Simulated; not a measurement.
{"formula": "Mg2MoB6", "space_group": "P6/mmm", "property": "surface energy and work function", "of": {"face": "(1 0 -1 0)", "termination": "MgB2, with MoB2 at 1.52 Å beneath it as cut"}, "method": {"name": "r²SCAN on a slab", "program": "dft", "known_error": "In our r²SCAN tests on four faces of Fe and Ni, work functions were 0.25 to 1.0 eV too low, and Fe's mean surface energy matched measurement; other magnets' are untested."}, "notes": ["The slab was started in the crystal's magnetic order, and no other was tried at the face.", "The surface stress is rough: in our test on one face of a metal, it went from 0.8 to 1.9 N/m with the mesh and the thickness.", "The moments are sizes, for each element's outermost atoms, however deep those lie. Each is within a sphere whose radius is about 0.4 of its atom's shortest bond, so a change in that bond at the face changes the value by that alone.", "The cut breaks 45.2 Mg–B (2.44 Å) and 11.3 B–B (1.81 Å) bonds per nm², for the two new faces together.", "The slab is bare and stoichiometric. A learned potential (PET-OMat) chose its cut and starting positions, from which r²SCAN relaxed it, with its middle held. A reconstruction may have been missed, and no other thickness was tried."], "caution": "The crystal's structure or ground state is in some doubt; see the notes after the results.", "structure": {"cell": {"a": 5.295, "c": 3.342}, "sites": [["Mg", "2c", "1/3", "2/3", 0], ["Mo", "1a", 0, 0, 0], ["B", "6k", 0.3295, 0, 0.5]], "relaxed_in": "r²SCAN", "starting_structure": "a calculated one from the Alexandria database", "slab": {"atoms": 72, "thickness_A": 18.3, "surface_cell": {"a": 5.3, "b": 6.68, "gamma": 90.0}}}, "values": {"surface_energy_J_per_m2": 2.55, "work_function_eV": 4.22, "tensile_surface_stress_averaged_over_directions_N_per_m": 0.7, "outer_atoms_move_out_from_slab_middle_A": {"B": -0.13, "Mg": 0.16}, "moment_within_spheres_of_topmost_atoms_μB": {"Mo": 0.02}, "their_moment_within_spheres_in_the_crystal_μB": {"Mo": 0.47}}, "ground_state": {"method": "r²SCAN", "program": "dft", "energy_above_hull_meV_per_atom": 0, "magnetic_order": "antiferromagnetic"}, "notes_on_the_results": {"notes": ["The remaining notes are on the crystal's structure and ground state.", "Only some starts reach its moments, and DFT often gives such a metal moments that the real one lacks, so this one's may not be real."]}, "run_times": {"this_property": ["The learned potential PET-OMat, first guess at the structure, which DFT may not use (36 atoms): 12 s on 4 vCPUs (AMD EPYC).", "The learned potential PET-OMat, screening and relaxations of candidate slabs, 5 runs: from 8 s (at most 96 atoms) to 2.7 min (at most 200 atoms, 6 faces) on 16 vCPUs, summing to 7.1 min.", "r²SCAN relaxation in a fixed cell, 3 runs (spin-polarised, cell with vacuum): from 55 s (72 atoms, 42 k-points, 5 steps) to 7.8 min (180 atoms, 10 k-points, 9 steps) on 16 vCPUs, summing to 14 min.", "r²SCAN single point, 6 runs (spin-polarised): from 66 s (36 atoms, 792 k-points) to 7.3 min (144 atoms, 33 k-points, cell with vacuum) on 16 vCPUs, summing to 22 min.", "Together these used 11 vCPU-hours.", "These runs were for 3 cuts of its faces together."]}}